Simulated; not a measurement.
{"formula": "CaLa2BiO6", "space_group": "R3", "property": "Bader charges", "method": {"name": "r²SCAN, with Bader's analysis of the density", "program": "our DFT code", "known_error": "In our tests on over 100 crystals, our DFT code's and VASP's mean charges of an element differed by 0.01 e in the median, and by about 0.3 e at most, in perchlorates, where our DFT code's match a calculation with all the electrons."}, "notes": ["A Bader charge is not an oxidation state: in a salt it's usually smaller, and in an alloy it also counts how the atoms share the space.", "Our own script averages the atoms' charges, and gives any maximum of the density on a bond between two like atoms of a non-metal or metalloid to those atoms.", "The values leave out spin–orbit coupling.", "The remaining notes are on the crystal's structure and ground state.", "r²SCAN can choose the wrong magnetic order, or give one to a crystal that really has none."], "caution": "The crystal's structure or ground state is in some doubt; see the notes after the results.", "values": {"mean_charges_e": {"Ca": 1.57, "La": 2.14, "Bi": 2.11, "O": -1.33}, "mean_basin_volumes_Å3": {"Ca": 11.8, "La": 19.7, "Bi": 16.1, "O": 15.5}}, "structure": {"cell": {"a": 6.061, "c": 15.104}, "sites": [["Ca", "3a", 0, 0, 0], ["La", "3a", 0, 0, 0.2275], ["La", "3a", 0, 0, 0.7276], ["Bi", "3a", 0, 0, 0.5043], ["O", "9b", 0.0239, 0.7328, 0.6024], ["O", "9b", 0.0293, 0.3048, 0.1062]], "relaxed_in": "r²SCAN", "starting_structure": "a calculated one from the Alexandria database"}, "ground_state": {"method": "r²SCAN", "program": "our DFT code", "energy_above_hull_meV_per_atom": 97, "magnetic_order": "antiferromagnetic", "kind_of_order_is_decided_in_this_method": false}, "notes_on_the_results": {"notes": ["The remaining notes are on the crystal's structure and ground state.", "The magnetic order is undecided, since the lowest states are too close to rank with confidence.", "The gap depends on the order: in r²SCAN and on the same k-points, another state, with a net moment of 1.0 μB per formula unit, has a gap that is 0.27 eV narrower.", "Where a spin is spread over several atoms, as here, the gap in r²SCAN was typically about half of HSE06's in our tests.", "By the formula's charges, its Bi has a partly filled s shell, so in the real crystal those ions may split into two valences, and have no moments. In our tests the lowest forms of BaBiO₃, SrBiO₃ and BiO₂ had two Bi sites and no moments."]}, "run_times": {"this_property": ["Our DFT code, r²SCAN single point with Bader charges (20 atoms, 108 k-points, spin-polarised): 36 s on 16 vCPUs (AMD EPYC)."]}}